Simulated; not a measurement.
{"formula": "Gd2Ir3Ge5", "space_group": "Ibam", "property": "altermagnetism and spin splitting", "method": {"name": "r²SCAN", "program": "dft", "known_error": "Its classing of a given order agreed with a second analysis for all 137 antiferromagnets in our tests, so it is as sure as the calculated order and structure."}, "notes": ["These values belong to the calculated collinear order, which may well not be the real one, and another order would have others.", "The values leave out spin–orbit coupling.", "The remaining notes are on the crystal's structure and ground state.", "r²SCAN can choose the wrong magnetic order in a metal."], "caution": "Some of these results are doubtful; see the notes after them.", "structure": {"cell": {"a": 10.201, "b": 11.777, "c": 6.02}, "sites": [["Gd", "8j", 0.2264, 0.3665, 0], ["Ir", "4a", 0, 0, 0.25], ["Ir", "8j", 0.1112, 0.6419, 0], ["Ge", "4b", 0.5, 0, 0.25], ["Ge", "8g", 0, 0.2241, 0.25], ["Ge", "8j", 0.1608, 0.0989, 0]], "relaxed_in": "r²SCAN", "starting_structure": "a calculated one from the Open Quantum Materials Database"}, "values": {"is_altermagnet": false, "largest_spin_moment_within_a_sphere_μB": 7.05, "best_other_order_less_best_altermagnet_meV_per_magnetic_atom": -2.2}, "ground_state": {"method": "r²SCAN", "program": "dft", "energy_above_hull_meV_per_atom": 0, "magnetic_order": "antiferromagnetic", "kind_of_order_is_decided_in_this_method": false}, "notes_on_the_results": {"notes": ["In the calculated order, spins are opposed in all of the Gd–Gd pairs at 4.10 Å and in all at 4.35 Å. The real crystal's pattern can be another.", "It isn't an altermagnet, since an inversion takes one spin's atoms to the other's, which makes the two spins' bands the same at every k-point. Of the orders that were searched, the best altermagnet lies within 4 meV per Gd of it, which is too close to rank. That compares the best order of each sort on the structure and k-points of the search's rougher runs, and so leaves out what each gains by relaxing.", "The remaining notes are on the crystal's structure and ground state.", "The magnetic order is undecided, since the lowest states are too close to rank with confidence."]}}